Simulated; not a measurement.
{"material": "amorphous SiO₂/largely crystalline HfO₂ with an oxide layer of 75% Al and 25% Ac", "family": "dipole layers between amorphous silica and largely crystalline hafnia", "design": {"dopant": "Ac", "codopant": "Al", "share": 75}, "added_cations_1e14_per_cm2": {"Ac": 1.81, "Al": 5.44}, "method": "Learned potentials made this structure. NEP89 quenched the two films, and PET-MAD relaxed them, and then, with every mass set to 25 u, melted the middle of the stack at 5000 K, held it at 3200 K for 4.5 ps, cooled it to 1400 K in 9 ps and then to 100 K, and relaxed it. r²SCAN at 500 eV (PAW, Γ point, dipole correction) then relaxed it for up to 12 steps, towards 0.12 eV/Å. Atoms tagged 0 stayed where the potentials put them, and those tagged 2 moved as one body. The undoped stacks' and crystalline oxides' values were calculated beforehand in the DFT code, with the same PAW files. A threshold shift is the vacuum step of a blank, which is the same stack with a layer of HfO₂, less this stack's.", "check_against_measurements": "This method missed its check: for six elements, differences between mean shifts were 0.32 V off, where 0.25 was allowed and predicting no change gives 0.44. That supports a large change's direction, and not its size. The other quantities are unchecked. No measured shift was compared for Ac. Measured with Al alone, in other stacks: +40 mV for each 10¹⁴/cm² (Suarez-Segovia et al., IEEE Electron Device Letters), and +0.12 V for 0.56 nm of its oxide (Zheng et al., IEEE Transactions on Electron Devices, 2022).", "limits": "There is no silicon channel, gate metal or fixed charge, and the layer was put at the interface by hand. The potentials have no explicit long-range electrostatics. PET-MAD's energies favour large dipoles more than r²SCAN's do, so it probably exaggerates differences between layers. The slab's free faces can set its gap. The melt's height is fixed by an assumed volume for each oxide, which the added thickness mostly repeats.", "note": "This is one small glass. Its step scatters from glass to glass by 0.6 to 1.2 V, depending on the layer, so only the mean of many is a prediction. A state's shares are as the DFT code divides it among the atoms, and another division would give other shares.", "zero_of_the_shifts": "The blank only adds HfO₂ to HfO₂, which should shift nothing, yet its vacuum step lies 0.26 ± 0.05 V from that of the stack with no layer, for an unknown cause. So the zero of these shifts is unsure by about that much, and those from the blank were mostly more negative than the measured ones. This layer's mean shift is negative from the blank and positive from the stack with no layer, so the calculation doesn't show which way it moves a threshold.", "threshold_shift_of_all_cells_V": {"mean": -0.082, "standard_error": 0.082, "cells": 128, "mean_from_the_stack_with_no_layer": 0.183}, "r2SCAN": {"vacuum_step_hafnia_less_silica_eV": -0.829, "slab_gap_eV": 4.112, "highest_filled_state_shares": {"Si": 0.0, "O": 0.96, "Hf": 0.02, "Al": 0.02, "Ac": 0.0}, "lowest_empty_state_shares": {"Si": 0.01, "O": 0.4, "Hf": 0.56, "Al": 0.02, "Ac": 0.0}, "threshold_shift_V": -1.263, "largest_force_left_eV_per_angstrom": 0.066, "dopants": {"Ac": {"effective_coordination_number": 4.89, "oxygen_bond_angstrom": 2.517, "share_of_its_oxygens_on_Si": 0.73, "share_of_its_oxygens_on_Hf": 0.36}, "Al": {"effective_coordination_number": 4.12, "oxygen_bond_angstrom": 1.799, "share_of_its_oxygens_on_Si": 0.18, "share_of_its_oxygens_on_Hf": 0.86}}, "Si_O_Si_bridges": 42, "oxygens_on_one_Si": 12, "O_O_bonds": 0}, "structure_from_the_learned_potentials": {"cell_angstrom": [10.5, 10.5, 29.0], "elements": "Si O Si Si Si O O O O Si O O Si O O O O O Si O O Si O O Si Si O Si O Si O O O O Si O O Si O Si O O O Si Si O Si Si Si O Si O O O Si O O O O O O O O Si O O O O O Si O O O Hf Hf Hf Hf Hf Hf O Hf O Hf O O O O O Hf Hf O O O O Hf O O O Hf O O O O O Hf O O O O Hf Hf Hf Hf O O O O O O O O Hf O Hf O O O Hf O O O O Hf O O O O Hf O Hf O O Hf O O O Al O O Ac O O Al O O O Al O O Al O Al Al Ac", "tags": "11110110001110111110001100100110001001000111100100111100011001000011011112122121111121212221122221111212121121221211221111211221112211222222122211111111111111111111", "positions_angstrom": [[9.564, 8.4, 12.006], [8.386, 7.483, 12.675], [6.854, 7.775, 12.222], [2.176, 7.118, 9.588], [8.864, 7.868, 6.5], [10.01, 1.957, 12.432], [1.309, 5.802, 10.05], [5.533, 2.681, 6.837], [7.373, 4.471, 6.197], [2.384, 2.802, 9.053], [5.251, 4.341, 15.515], [9.457, 4.287, 10.448], [5.396, 4.995, 11.864], [10.433, 10.126, 8.728], [4.213, 9.868, 10.521], [8.88, 1.22, 10.006], [9.556, 7.847, 10.436], [3.247, 1.707, 9.885], [8.137, 7.522, 9.622], [9.747, 3.645, 5.548], [7.304, 3.575, 8.642], [9.928, 2.061, 5.929], [6.185, 6.32, 12.345], [9.203, 9.957, 11.936], [4.35, 5.27, 8.957], [6.373, 3.944, 7.348], [2.118, 8.22, 10.749], [0.784, 9.171, 7.716], [3.167, 4.187, 8.838], [10.198, 8.063, 14.805], [0.698, 4.505, 12.338], [6.188, 0.344, 5.819], [8.029, 0.079, 7.664], [1.421, 7.861, 8.402], [0.587, 4.516, 10.742], [2.064, 2.247, 7.59], [4.922, 0.519, 8.171], [6.036, 2.089, 11.947], [10.311, 8.581, 6.579], [8.949, 4.845, 6.33], [3.718, 6.763, 9.037], [9.716, 6.462, 15.133], [0.152, 8.177, 13.218], [8.482, 4.597, 9.174], [4.57, 0.739, 9.744], [1.906, 10.106, 7.033], [2.13, 1.106, 6.456], [8.956, 1.028, 11.644], [5.07, 1.144, 6.671], [5.334, 5.141, 7.689], [5.486, 8.723, 14.796], [3.789, 8.149, 12.563], [5.792, 1.573, 10.414], [7.758, 5.951, 9.667], [7.746, 10.481, 6.058], [3.649, 1.097, 5.873], [9.071, 6.394, 5.825], [5.177, 4.939, 10.283], [4.723, 1.852, 12.795], [9.815, 1.931, 7.558], [0.899, 1.515, 5.458], [6.404, 3.728, 12.149], [9.45, 4.824, 7.887], [9.256, 0.728, 8.496], [8.181, 7.773, 7.985], [7.981, 8.925, 5.618], [3.992, 5.127, 12.638], [7.516, 1.484, 12.334], [8.751, 1.072, 5.341], [3.104, 9.224, 11.579], [6.991, 8.215, 10.621], [1.197, 3.14, 10.092], [0.183, 6.27, 17.62], [7.094, 9.102, 23.23], [4.088, 5.681, 16.157], [8.844, 6.518, 22.131], [5.341, 1.266, 22.128], [3.394, 3.068, 19.688], [5.341, 6.515, 22.132], [5.926, 2.082, 16.895], [6.794, 4.838, 19.609], [8.354, 1.029, 17.429], [1.46, 2.46, 16.646], [1.031, 8.235, 15.754], [1.84, 10.397, 23.599], [0.457, 3.826, 15.381], [0.096, 5.109, 21.652], [2.026, 6.544, 19.916], [0.093, 9.105, 23.231], [1.841, 6.516, 22.135], [0.089, 10.358, 21.646], [1.9, 0.891, 20.032], [4.913, 4.136, 19.306], [3.59, 10.354, 21.644], [0.092, 3.852, 23.232], [7.093, 2.379, 21.84], [1.84, 2.703, 23.656], [5.516, 6.536, 19.961], [8.716, 5.71, 17.054], [5.187, 10.33, 17.894], [7.319, 9.617, 18.859], [8.843, 7.954, 23.658], [3.212, 2.027, 17.961], [5.341, 10.395, 23.601], [5.948, 8.274, 18.147], [0.093, 7.635, 21.84], [8.778, 5.859, 19.9], [4.569, 10.046, 14.958], [8.84, 10.395, 23.605], [3.583, 10.424, 19.311], [8.843, 1.267, 22.13], [3.592, 9.102, 23.229], [8.723, 9.496, 17.331], [1.842, 7.956, 23.659], [4.987, 1.346, 19.961], [6.812, 5.157, 17.605], [7.094, 10.352, 21.645], [3.591, 7.628, 21.843], [4.246, 8.612, 19.488], [9.135, 9.112, 15.4], [2.788, 10.043, 17.421], [6.674, 1.081, 18.657], [0.092, 2.386, 21.838], [4.25, 0.95, 16.334], [0.9, 0.747, 15.85], [7.093, 7.629, 21.841], [8.839, 5.144, 23.602], [1.081, 5.662, 15.89], [8.026, 7.532, 17.655], [2.488, 4.682, 16.922], [5.342, 2.703, 23.655], [3.588, 5.102, 21.649], [0.295, 5.324, 19.472], [8.096, 4.165, 15.687], [7.09, 5.103, 21.647], [3.591, 2.38, 21.841], [5.34, 5.144, 23.605], [3.591, 3.851, 23.232], [8.844, 2.703, 23.658], [1.839, 1.268, 22.127], [7.431, 2.957, 19.052], [5.342, 7.954, 23.655], [7.092, 3.85, 23.23], [1.842, 5.146, 23.611], [4.771, 7.219, 14.802], [6.301, 8.785, 13.364], [9.133, 2.414, 18.504], [4.312, 6.865, 17.736], [9.112, 1.241, 19.943], [2.377, 2.071, 12.945], [0.318, 1.872, 18.206], [2.597, 6.095, 14.696], [6.551, 3.721, 16.451], [6.325, 8.652, 16.196], [0.049, 9.704, 18.178], [3.047, 2.145, 15.31], [3.744, 6.895, 19.499], [9.579, 4.126, 18.14], [2.301, 10.404, 12.283], [1.229, 9.757, 16.71], [1.631, 3.87, 19.624], [3.694, 6.688, 13.429], [0.212, 0.559, 19.494], [9.107, 3.965, 13.454]]}, "structure_after_r2SCAN": {"cell_angstrom": [10.5, 10.5, 29.0], "elements": "Si O Si Si Si O O O O Si O O Si O O O O O Si O O Si O O Si Si O Si O Si O O O O Si O O Si O Si O O O Si Si O Si Si Si O Si O O O Si O O O O O O O O Si O O O O O Si O O O Hf Hf Hf Hf Hf Hf O Hf O Hf O O O O O Hf Hf O O O O Hf O O O Hf O O O O O Hf O O O O Hf Hf Hf Hf O O O O O O O O Hf O Hf O O O Hf O O O O Hf O O O O Hf O Hf O O Hf O O O Al O O Ac O O Al O O O Al O O Al O Al Al Ac", "tags": "11110110001110111110001100100110001001000111100100111100011001000011011112122121111121212221122221111212121121221211221111211221112211222222122211111111111111111111", "positions_angstrom": [[9.646, 8.304, 11.876], [8.466, 7.374, 12.528], [6.93, 7.69, 12.113], [2.174, 7.105, 9.574], [8.864, 7.868, 6.5], [10.133, 1.842, 12.331], [1.303, 5.784, 9.997], [5.533, 2.681, 6.837], [7.373, 4.471, 6.197], [2.384, 2.802, 9.053], [5.347, 4.101, 15.247], [9.464, 4.276, 10.436], [5.479, 4.903, 11.789], [10.433, 10.126, 8.728], [4.208, 9.83, 10.456], [8.872, 1.203, 9.991], [9.61, 7.791, 10.307], [3.278, 1.73, 9.898], [8.158, 7.487, 9.579], [9.747, 3.645, 5.548], [7.304, 3.575, 8.642], [9.928, 2.061, 5.929], [6.261, 6.236, 12.248], [9.269, 9.86, 11.864], [4.35, 5.27, 8.957], [6.373, 3.944, 7.348], [2.109, 8.191, 10.738], [0.784, 9.171, 7.716], [3.167, 4.187, 8.838], [10.286, 7.804, 14.574], [0.765, 4.479, 12.286], [6.188, 0.344, 5.819], [8.029, 0.079, 7.664], [1.421, 7.861, 8.402], [0.6, 4.506, 10.706], [2.064, 2.247, 7.59], [4.922, 0.519, 8.171], [6.107, 1.987, 11.939], [10.311, 8.581, 6.579], [8.949, 4.845, 6.33], [3.718, 6.763, 9.037], [9.797, 6.206, 14.889], [0.273, 7.975, 13.006], [8.486, 4.579, 9.17], [4.582, 0.723, 9.744], [1.906, 10.106, 7.033], [2.13, 1.106, 6.456], [9.03, 0.936, 11.609], [5.07, 1.144, 6.671], [5.334, 5.141, 7.689], [5.577, 8.559, 14.625], [3.884, 8.06, 12.44], [5.845, 1.498, 10.399], [7.757, 5.927, 9.653], [7.746, 10.481, 6.058], [3.649, 1.097, 5.873], [9.071, 6.394, 5.825], [5.237, 4.877, 10.216], [4.823, 1.73, 12.804], [9.815, 1.931, 7.558], [0.899, 1.515, 5.458], [6.478, 3.637, 12.067], [9.45, 4.824, 7.887], [9.256, 0.728, 8.496], [8.181, 7.773, 7.985], [7.981, 8.925, 5.618], [4.059, 5.019, 12.522], [7.61, 1.42, 12.32], [8.751, 1.072, 5.341], [3.139, 9.174, 11.545], [7.024, 8.201, 10.544], [1.17, 3.12, 10.044], [0.265, 5.99, 17.378], [7.159, 8.732, 22.939], [4.195, 5.441, 15.914], [8.909, 6.148, 21.84], [5.407, 0.896, 21.838], [3.496, 2.766, 19.456], [5.407, 6.145, 21.841], [5.993, 1.837, 16.64], [6.859, 4.528, 19.329], [8.408, 0.745, 17.137], [1.503, 2.233, 16.461], [1.096, 7.977, 15.533], [1.906, 10.027, 23.309], [0.574, 3.581, 15.129], [0.162, 4.739, 21.361], [2.121, 6.223, 19.633], [0.158, 8.734, 22.94], [1.907, 6.146, 21.845], [0.155, 9.988, 21.356], [1.936, 0.522, 19.765], [4.995, 3.808, 18.984], [3.656, 9.984, 21.354], [0.158, 3.482, 22.942], [7.159, 2.009, 21.55], [1.906, 2.333, 23.365], [5.553, 6.189, 19.714], [8.799, 5.446, 16.852], [5.249, 10.079, 17.628], [7.389, 9.354, 18.604], [8.909, 7.583, 23.367], [3.274, 1.711, 17.748], [5.407, 10.024, 23.31], [6.032, 8.033, 17.892], [0.159, 7.265, 21.55], [8.839, 5.523, 19.559], [4.579, 9.802, 14.779], [8.906, 10.025, 23.314], [3.639, 10.126, 19.025], [8.909, 0.897, 21.839], [3.658, 8.732, 22.938], [8.751, 9.222, 17.025], [1.908, 7.586, 23.368], [5.064, 1.044, 19.701], [6.863, 4.916, 17.354], [7.16, 9.982, 21.354], [3.657, 7.258, 21.552], [4.359, 8.332, 19.242], [9.205, 8.852, 15.113], [2.84, 9.74, 17.181], [6.743, 0.803, 18.39], [0.158, 2.016, 21.547], [4.305, 0.75, 16.09], [0.994, 0.524, 15.62], [7.159, 7.259, 21.551], [8.905, 4.774, 23.311], [1.178, 5.412, 15.648], [8.073, 7.259, 17.399], [2.595, 4.459, 16.679], [5.408, 2.332, 23.364], [3.654, 4.732, 21.358], [0.393, 4.994, 19.186], [8.175, 3.911, 15.519], [7.156, 4.733, 21.356], [3.657, 2.009, 21.55], [5.406, 4.774, 23.314], [3.657, 3.481, 22.941], [8.91, 2.333, 23.367], [1.905, 0.898, 21.836], [7.53, 2.68, 18.752], [5.408, 7.584, 23.365], [7.158, 3.48, 22.939], [1.908, 4.776, 23.321], [4.921, 7.033, 14.624], [6.398, 8.723, 13.218], [9.212, 2.1, 18.224], [4.42, 6.624, 17.478], [9.145, 0.9, 19.665], [2.361, 2.046, 12.817], [0.38, 1.526, 17.982], [2.694, 5.966, 14.521], [6.61, 3.471, 16.225], [6.49, 8.526, 15.973], [0.076, 9.395, 17.887], [3.091, 1.984, 15.154], [3.826, 6.632, 19.228], [9.728, 3.789, 17.854], [2.339, 10.326, 12.269], [1.289, 9.515, 16.452], [1.726, 3.546, 19.3], [3.775, 6.593, 13.282], [0.249, 0.203, 19.224], [9.104, 3.844, 13.297]]}, "run_times": ["melt and quench of 2 cells with the learned potential PET-MAD, 64 runs (164 atoms): 2,962 to 7,570 s each on 4 vCPUs (AMD EPYC).", "r²SCAN relaxation, 128 runs (164 atoms): 256 to 1,338 s each on 16 vCPUs (AMD EPYC, Intel Xeon).", "HSE06 single point, 4 runs (164 atoms): 573 to 1,251 s each on 16 vCPUs (AMD EPYC, Intel Xeon)."]}